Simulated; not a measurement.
{"fragment": "SiCl2I2", "formula": "SiCl2I2", "face": "TiSi(210)", "about": "Part of a network of reactions for the thermal atomic layer deposition of TiSi on itself. The slab was cut from the crystal at rev-vdW-DF2's lattice (a = 6.520, b = 3.632, c = 4.994 Å), and is 8.2 Å thick, with its lowest 56% of atoms held and Si outermost. In rev-vdW-DF2 it had the lowest surface energy of 38 endings of 9 low-index faces that aren't polar, each in its smallest cell, at chemical potentials midway between those of the film's equilibria with its two neighbouring solids. In rev-vdW-DF2's tests of this slab with Cl, CO and an adatom, a finer k-mesh than the energies' moved an energy of adsorption by up to 0.005 eV (0.3%), a wider cell (where the site was the same) by 0.006 eV (0.4%), and more held layers by 0.03 eV (1.6%), where the percentages are of those energies' mean size.", "method": "Plane-wave PAW DFT. rev-vdW-DF2 made the structures and vibrations, from starts that learned potentials proposed, and r²SCAN+rVV10, optB88-vdW and RPBE are single points on those structures. optB88-vdW is close kin to rev-vdW-DF2, so their agreement shows little, and RPBE has no dispersion, so it binds large fragments too weakly. A star marks what is adsorbed. Each fragment is alone in its cell on a clean face, where a film that grows is crowded and rough. Energies are electronic, with no zero-point energy unless they say so. The slab is Ti32Si32, with its lowest 36 atoms held, in a cell of 0.97 nm² by 25 Å, with a dipole correction. Its k-mesh is 2×2 shifted for structures and 3×3 shifted for energies, which are extrapolated from a Gaussian smearing of 0.2 eV. Each energy had a search for lower electronic states. rev-vdW-DF2's also tested for a magnet, and the other methods have spin only where it found one. Free molecules and solids were relaxed in rev-vdW-DF2 too, in cells and meshes of their own, and each method has one cutoff for them and the slab. Atoms count as bonded within 1.22 times the sum of their covalent radii plus 0.1 Å, and hollows of different stacking aren't told apart. Wavenumbers are with the slab held still, so by the reduced mass the stretch of a bond to one of its atoms is too low, by up to about half where that atom is much the lighter.", "search": "The learned potential PET-MAD relaxed 112 starts, which were made by bringing the free molecule down onto the face, and as that could put its centre on the slab, 72 more that were docked. It then tried 96 changes to the lowest. Another learned potential relaxed 144 more starts. DFT relaxed 5 of the proposed structures.", "known_errors": ["Against 9 binding energies of H, O and small molecules on Ru, Rh and Ir, derived from measurements, the mean absolute error was 0.33 eV (29% of the mean size) in rev-vdW-DF2, 0.49 (43%) in r²SCAN+rVV10, 0.33 (29%) in optB88-vdW and 0.29 (25%) in RPBE. In rev-vdW-DF2, all of them were too strong. RPBE's error is mostly that of NH₃ and two alkanes, which it binds too weakly or not at all. In rev-vdW-DF2, 7 differences between them of over 0.2 eV (0.61 on average) were 25% off, and 100% had the right sign. So rev-vdW-DF2 missed our pass mark (0.2 eV and 25%, with differences under 50% off and 85% right in sign). Trends between faces are barely tested. No measured case had a halogen, a precursor or a large ligand, or was on Mo or a compound.", "A random 75 early fragments were searched again, about three times as hard and from another seed. In rev-vdW-DF2 that found a state over 0.1 eV lower (3% of a mean formation energy) in 6 of them, by at most 0.8 eV. The larger ones among them had had about 50 to 65 starts on PET-MAD, where later ones have 112."], "first_starts_that_became_something_else_on_PET-MAD": {"SiCl2I* + I*": 26}, "adsorption_energy_eV": {"reaction": "SiCl2I2(g) → SiCl2I2*", "rev-vdW-DF2": -2.09, "r²SCAN+rVV10": -1.94, "optB88-vdW": -2.13, "RPBE": -0.5, "range": "1.63 eV, 98% of their mean size (0.19 eV without RPBE)", "signs": "agree"}, "formation_energy_eV": {"reaction": "2 HCl(g) + SiH4(g) + 2 HI(g) → SiCl2I2* + 4 H2(g)", "rev-vdW-DF2": -4.96, "r²SCAN+rVV10": -4.92, "optB88-vdW": -5.08, "RPBE": -3.0, "range": "2.08 eV, 46% of their mean size (0.16 eV without RPBE)", "signs": "agree"}, "desorption": {"about": "Whole, by detailed balance with an ideal gas, assuming that every collision sticks with no barrier, on 15 sites a nm². It may react sooner. The adsorbate's atoms vibrate harmonically on a rigid slab, with imaginary modes and those under 50 cm⁻¹ raised to that, which understates the entropy of what is loosely bound.", "°C": [200, 300, 400], "rev-vdW-DF2_zero_point_change_on_adsorbing_eV": -0.01, "free_energy_of_adsorption_at_10_Pa_eV": {"rev-vdW-DF2": [-0.77, -0.51, -0.25], "r²SCAN+rVV10": [-0.61, -0.35, -0.09], "optB88-vdW": [-0.81, -0.54, -0.29], "RPBE": [0.82, 1.08, 1.34]}, "log10_rate_constant_per_s": {"rev-vdW-DF2": [-4.5, -0.9, 1.7], "r²SCAN+rVV10": [-2.9, 0.5, 2.9], "optB88-vdW": [-5.0, -1.2, 1.4], "RPBE": [12.3, 13.1, 13.6], "range": [17.3, 14.3, 12.2], "range_without_RPBE": [2.1, 1.7, 1.5]}}, "in_rev-vdW-DF2": {"bonded": "Cl to 1 Ti; Si to 1 Si; I to 1 Ti; I to 1 Si and 2 Ti", "bonds_to_the_slab_Å": {"Cl1–Ti(s)": [2.53], "Si2–Si(s)": [2.43], "I4–Ti(s)": [2.92], "I5–Ti(s)": [2.89, 3.03], "I5–Si(s)": [3.13]}, "own_bonds_Å": {"Cl1–Si2": 2.24, "Si2–Cl3": 2.09, "Si2–I4": 2.68, "Si2–I5": 3.09}, "bader_charge_e": -0.95, "bader_charges_e": {"Cl1": -0.71, "Si2": 1.29, "Cl3": -0.71, "I4": -0.38, "I5": -0.45}, "work_function_eV": {"clean": 4.59, "with_it": 4.91}, "d_band_centre_of_the_bonded_atoms_when_clean_eV": 1.02, "largest_move_of_a_slab_atom_Å": 0.24, "wavenumbers_cm-1": "35 43 44 63 68 80 91 94 101 121 146 208 289 318 492", "structure_Å": "Cl1 0.00 0.00 2.19; Si2 -2.19 0.48 2.28; Cl3 -2.51 -0.30 4.20; I4 -2.05 3.15 2.49; I5 -5.25 0.58 1.89; Ti(s) 0.01 -0.25 -0.33; Si(s) -2.63 -0.38 0.04; Ti(s) -2.33 4.13 -0.24; Si(s) -6.70 0.53 -0.88; Ti(s) -4.40 1.71 -0.79; Ti(s) -5.01 -1.30 -0.29"}, "doubts": ["Some of these results are doubtful; see the notes after them."], "notes_on_the_results": {"doubts": ["In DFT 4 of its 5 starts didn't stay whole, and the lowest of those became SiCl2* + 2 I*, so this minimum may be a high and short-lived one, whose energy is no guide to how strongly the face binds it."]}, "run_times": ["a search for a fragment's poses with the learned potential PET-MAD (69 atoms): 836 s on 16 vCPUs (Intel Xeon).", "relaxations with a learned potential, and not DFT (69 atoms): 15 s on one shared H100.", "rev-vdW-DF2 relaxation of a slab, 6 runs (64 to 69 atoms): 52 to 517 s each on 16 vCPUs (AMD EPYC, Intel Xeon).", "rev-vdW-DF2 single point on a slab, with a search for lower electronic states, 3 runs (64 to 69 atoms): 60 to 227 s each on 16 vCPUs (AMD EPYC, Intel Xeon).", "r²SCAN+rVV10 single point on a slab, with a search for lower electronic states, 2 runs (64 to 69 atoms): 217 to 346 s each on 16 vCPUs (Intel Xeon).", "optB88-vdW single point on a slab, with a search for lower electronic states, 2 runs (64 to 69 atoms): 49 to 72 s each on 16 vCPUs (AMD EPYC, Intel Xeon).", "RPBE single point on a slab, with a search for lower electronic states, 2 runs (64 to 69 atoms): 32 to 95 s each on 16 vCPUs (Intel Xeon).", "rev-vdW-DF2 force constants of an adsorbate by finite differences in the DFT code (69 atoms): 334 s on 16 vCPUs (AMD EPYC)."]}